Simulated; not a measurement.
{"case": "N in place of P at the interface of In₀.₅Al₀.₅P on In₀.₅Ga₀.₅P(001)", "method": "The results below are calculated by density functional theory, and not measured. Each follows the name of its functional. The learned potential PET-MAD relaxed 72 starting structures. From its lowest, r²SCAN in our DFT code (PAW, 500 eV, Gaussian smearing of 0.1 eV) relaxed 6 to 0.02 eV/Å on a shifted 3×3 k-mesh, and gave the listed sites' values on 5×5. The cell keeps the clean superlattice's size. HSE06, also in our DFT code, ran on the whole cell at r²SCAN's structures. Its value is its difference from r²SCAN on 3×3, added to r²SCAN's. Taking that on 2×2 instead moves the energies and shifts that are given by up to 0.01 eV. Band edges are the bulk crystal's in the same functional, placed in the cell by the potential at its atoms. For the lower density, only each region's lowest site, and any undistorted rival of a distorted one, were relaxed again by r²SCAN in a wider cell, with spin where they had it and values on 3×3. The meshes leave a change of under about 0.03 eV between the densities unresolved. A site has spin only where a moment is given. Nothing has spin–orbit coupling.", "check_against_measurements": "Eight partition energies, of B, P and As between Si or Ge and SiGe and of Be and Zn at junctions on GaAs and InP, were compared with values worked out from measured concentrations, after scaling to the measured alloy where that differed. r²SCAN had the preferred side right in all eight and missed them by 0.05 eV (root mean square), and HSE06 by 0.07 eV, against 0.12 eV for guessing no preference. Arsenic was tested only against Ge, and the values on Si are means over two ordered alloys, of which that with 25% Ge gave P no preference. No measurement tested the segregation energies to the interface itself, the shifts, the offsets, any interstitial, any other dopant or host, or any other sort of junction.", "numerical_checks": "In 13 cases at such junctions, r²SCAN single points in VASP came within 0.02 eV of our DFT code's for one segregation energy each and any shift, and a finer k-mesh moved those by up to 0.02 eV. A longer search found no lower site for that energy. In eight more, with Li, Na, Cu, Br, Tl, Pb, Sc and Cd, r²SCAN in VASP came within 0.03 eV.", "limits": "This is one ordered interface at 0 K, with one dopant atom in each cell. It has no steps, dislocations, vacancies, clusters or second phases, which can dominate a real sample, and nothing tests whether so much of the dopant would dissolve.", "interface": "Calculated figures here are r²SCAN's, unless another method is named. The cell is a coherent (001) superlattice of 28 Å of In₀.₅Ga₀.₅P and 28 Å of In₀.₅Al₀.₅P, in the zinc-blende structure, at r²SCAN's lattice constant of In₀.₅Ga₀.₅P (a = 5.679 Å). The In₀.₅Al₀.₅P is compressed by 0.1% in the plane. The In₀.₅Ga₀.₅P is an ordered stand-in for the random alloy, in which every P has two In and two Ga neighbours. Its cations have the CuAu order, along an axis in the interface's plane. The In₀.₅Al₀.₅P is an ordered stand-in for the random alloy, in which every P has two In and two Al neighbours. Its cations have the CuAu order, along an axis in the interface's plane. The two crystals share a plane of P at each interface, which is counted with the crystal below it. The atoms and the period were relaxed in r²SCAN from the ideal lattice's sites. No intermixed or stepped interface was tried, and there are no dislocations.", "definitions": "The segregation energy is that of the cell with N on the lowest site found at the interface, less that with it on the lowest found in one side's interior, both in place of P. It is negative where the dopant prefers the interface, which reaches from about 3.5 Å under the boundary to 3.6 Å over it. The boundary is the height at which In₀.₅Ga₀.₅P, below, meets In₀.₅Al₀.₅P. The energies in sites count from that lowest site at the interface. Every cell is neutral and has one dopant, so in an interior too the dopants form a sheet. Its carriers can pass to the other side, 1 to 2 nm away, so that reference isn't a bulk crystal's at a set Fermi level. The shift is the rise that the dopant gives to the bands of In₀.₅Al₀.₅P against those of In₀.₅Ga₀.₅P, from the electrostatic potential at each side's deep atoms, followed along its slope to the boundary. Only one of the cell's two interfaces is doped. An offset is the edge of In₀.₅Al₀.₅P less that of In₀.₅Ga₀.₅P. It wasn't tried in place of In, Ga or Al or as an interstitial, where it may lie lower.", "dopant_density_in_1e14_per_cm2": 1.55, "segregation_energy_eV": {"from the interior of In₀.₅Ga₀.₅P": {"r2SCAN": -0.63, "HSE06": -0.6}, "from the interior of In₀.₅Al₀.₅P": {"r2SCAN": -0.01, "HSE06": 0.0}}, "band_offset_shift_eV": {"r2SCAN": 0.0, "HSE06": 0.0}, "lowest_site_at_the_interface": {"relaxed_in": "r2SCAN", "place": "the second atomic layer of In₀.₅Al₀.₅P", "sort": "in place of P", "height_over_the_boundary_A": 2.8, "neighbours": "2 Al at 1.95 to 1.96 Å and 2 In at 2.32 to 2.33 Å", "replaces_atom": 85}, "partition_energy_eV": {"inside In₀.₅Al₀.₅P less inside In₀.₅Ga₀.₅P": {"r2SCAN": -0.62, "HSE06": -0.6}}, "band_offsets_eV": {"r2SCAN": {"clean": {"valence": -0.23, "conduction": 0.32}, "doped": {"valence": -0.23, "conduction": 0.32}}, "HSE06": {"clean": {"valence": -0.23, "conduction": 0.28}, "doped": {"valence": -0.23, "conduction": 0.28}}}, "at_a_lower_density_in_r2SCAN": {"dopant_density_in_1e14_per_cm2": 0.78, "segregation_energy_eV": {"from the interior of In₀.₅Ga₀.₅P": -0.63, "from the interior of In₀.₅Al₀.₅P": 0.0}, "band_offset_shift_eV": 0.0, "neighbours_at_the_interface": "2 Al at 1.95 Å and 2 In at 2.30 Å"}, "sites": [{"relaxed_in": "r2SCAN", "place": "the interior of In₀.₅Ga₀.₅P", "sort": "in place of P", "height_over_the_boundary_A": -14.2, "neighbours": "2 Ga at 2.05 Å and 2 In at 2.27 Å", "replaces_atom": 37, "counts_as_the_interface": false, "energy_eV": {"r2SCAN": 0.63, "HSE06": 0.6}}, {"relaxed_in": "r2SCAN", "place": "the seventh atomic layer of In₀.₅Ga₀.₅P", "sort": "in place of P", "height_over_the_boundary_A": -8.5, "neighbours": "2 Ga at 2.05 Å and 2 In at 2.27 Å", "replaces_atom": 53, "counts_as_the_interface": false, "energy_eV": {"r2SCAN": 0.63}}, {"relaxed_in": "r2SCAN", "place": "the third atomic layer of In₀.₅Ga₀.₅P", "sort": "in place of P", "height_over_the_boundary_A": -2.8, "neighbours": "2 Ga at 2.05 Å and 2 In at 2.27 Å", "replaces_atom": 69, "counts_as_the_interface": true, "energy_eV": {"r2SCAN": 0.63}, "band_offset_shift_eV": {"r2SCAN": 0.0}}, {"relaxed_in": "r2SCAN", "place": "the first atomic layer of In₀.₅Ga₀.₅P", "sort": "in place of P", "height_over_the_boundary_A": 0.0, "neighbours": "1 Al at 1.95 Å, 1 Ga at 2.06 Å and 2 In at 2.29 to 2.30 Å", "replaces_atom": 77, "counts_as_the_interface": true, "energy_eV": {"r2SCAN": 0.31}, "band_offset_shift_eV": {"r2SCAN": 0.04}}, {"relaxed_in": "r2SCAN", "place": "the second atomic layer of In₀.₅Al₀.₅P", "sort": "in place of P", "height_over_the_boundary_A": 2.8, "neighbours": "2 Al at 1.95 to 1.96 Å and 2 In at 2.32 to 2.33 Å", "replaces_atom": 85, "counts_as_the_interface": true, "energy_eV": {"r2SCAN": 0.0, "HSE06": 0.0}, "band_offset_shift_eV": {"r2SCAN": 0.0, "HSE06": 0.0}}, {"relaxed_in": "r2SCAN", "place": "the interior of In₀.₅Al₀.₅P", "sort": "in place of P", "height_over_the_boundary_A": 14.2, "neighbours": "2 Al at 1.95 Å and 2 In at 2.32 to 2.33 Å", "replaces_atom": 117, "counts_as_the_interface": false, "energy_eV": {"r2SCAN": 0.01, "HSE06": 0.0}}], "change_in_an_electrons_potential_energy": {"about": "In r²SCAN, with the dopant on that lowest site: the median over the other atoms in slices of 4 Å, against the deep atoms of In₀.₅Ga₀.₅P.", "height_over_the_boundary_A": [-26, -22, -18, -14, -10, -6, -1, 2, 6, 10, 14, 18, 22, 26, 28], "eV": [0.0, 0.0, 0.0, 0.0, 0.0, 0.0, 0.01, 0.09, 0.0, 0.0, 0.0, 0.0, 0.0, 0.0, 0.0]}, "structures": {"about": "Cartesian positions in Å, both relaxed in r²SCAN. The doped one has the lowest site at the interface, and began from PET-MAD's relaxed structure. Atoms count from 1.", "cell": [[8.032, 0.0, 0.0], [0.0, 8.032, 0.0], [0.0, 0.0, 56.7948]], "boundary_z": 27.65, "clean": ["In 0.000 -0.001 0.709", "In 4.016 4.017 0.709", "Ga 4.015 0.001 0.718", "Ga 0.000 4.015 0.718", "P 2.092 -0.088 2.131", "P 6.108 3.928 2.131", "P 5.939 0.087 2.131", "P 1.923 4.103 2.131", "In 2.006 2.008 3.546", "In 6.024 6.024 3.546", "Ga 2.008 6.024 3.549", "Ga 6.022 2.008 3.549", "P 4.099 1.923 4.965", "P 0.085 5.938 4.965", "P 3.931 6.111 4.965", "P -0.088 2.094 4.965", "In -0.001 0.000 6.382", "In 4.013 4.017 6.383", "Ga 4.015 0.001 6.382", "Ga -0.002 4.016 6.383", "P 2.093 -0.084 7.800", "P 6.108 3.932 7.800", "P 5.936 0.088 7.800", "P 1.920 4.103 7.800", "In 2.003 2.009 9.218", "In 6.021 6.026 9.218", "Ga 2.006 6.026 9.217", "Ga 6.019 2.010 9.217", "P 4.098 1.927 10.635", "P 0.083 5.941 10.635", "P 3.927 6.114 10.635", "P -0.090 2.097 10.635", "In -0.005 0.003 12.053", "In 4.010 4.020 12.053", "Ga 4.011 0.005 12.052", "Ga -0.005 4.019 12.052", "P 2.089 -0.079 13.470", "P 6.104 3.936 13.470", "P 5.933 0.092 13.470", "P 1.916 4.108 13.471", "In 2.001 2.014 14.888", "In 6.017 6.030 14.887", "Ga 2.002 6.031 14.888", "Ga 6.017 2.014 14.887", "P 4.095 1.931 16.305", "P 0.079 5.945 16.305", "P 3.924 6.118 16.305", "P -0.093 2.101 16.305", "In -0.006 0.007 17.723", "In 4.009 4.025 17.724", "Ga 4.009 0.009 17.723", "Ga -0.008 4.023 17.723", "P 2.088 -0.077 19.141", "P 6.103 3.939 19.141", "P 5.931 0.095 19.140", "P 1.914 4.110 19.140", "In 2.003 2.016 20.559", "In 6.019 6.033 20.559", "Ga 2.002 6.032 20.558", "Ga 6.018 2.016 20.558", "P 4.097 1.931 21.976", "P 0.081 5.945 21.976", "P 3.924 6.117 21.976", "P -0.092 2.100 21.976", "In -0.002 0.006 23.395", "In 4.012 4.024 23.395", "Ga 4.012 0.008 23.391", "Ga -0.005 4.022 23.392", "P 2.093 -0.081 24.811", "P 6.108 3.936 24.811", "P 5.933 0.088 24.809", "P 1.916 4.102 24.810", "In 2.009 2.010 26.233", "In 6.024 6.029 26.233", "Ga 2.007 6.026 26.224", "Ga 6.024 2.011 26.223", "P 4.107 1.921 27.649", "P 0.090 5.936 27.649", "P 3.925 6.110 27.648", "P -0.090 2.093 27.648", "In 0.003 -0.001 29.070", "In 4.018 4.015 29.071", "Al 4.018 -0.002 29.066", "Al 0.001 4.014 29.065", "P 2.102 -0.095 30.490", "P 6.117 3.923 30.490", "P 5.936 0.083 30.490", "P 1.918 4.098 30.490", "In 2.013 2.001 31.914", "In 6.028 6.019 31.915", "Al 2.011 6.017 31.911", "Al 6.028 2.003 31.911", "P 4.112 1.911 33.335", "P 0.095 5.926 33.335", "P 3.929 6.106 33.335", "P -0.086 2.091 33.335", "In 0.005 -0.007 34.757", "In 4.020 4.008 34.758", "Al 4.022 -0.008 34.756", "Al 0.004 4.008 34.757", "P 2.104 -0.099 36.179", "P 6.119 3.917 36.179", "P 5.939 0.081 36.179", "P 1.922 4.098 36.180", "In 2.014 1.999 37.602", "In 6.029 6.015 37.602", "Al 2.014 6.016 37.601", "Al 6.029 1.999 37.601", "P 4.112 1.910 39.024", "P 0.096 5.926 39.024", "P 3.931 6.107 39.024", "P -0.085 2.091 39.024", "In 0.004 -0.007 40.446", "In 4.019 4.009 40.446", "Al 4.021 -0.008 40.447", "Al 0.003 4.009 40.446", "P 2.103 -0.096 41.868", "P 6.117 3.920 41.868", "P 5.938 0.085 41.869", "P 1.921 4.101 41.868", "In 2.010 2.003 43.290", "In 6.026 6.019 43.291", "Al 2.010 6.019 43.290", "Al 6.027 2.003 43.291", "P 4.109 1.914 44.712", "P 0.092 5.930 44.712", "P 3.928 6.111 44.713", "P -0.088 2.096 44.714", "In 0.000 -0.004 46.135", "In 4.015 4.013 46.134", "Al 4.017 -0.002 46.135", "Al 0.000 4.014 46.135", "P 2.098 -0.090 47.557", "P 6.114 3.926 47.557", "P 5.935 0.091 47.558", "P 1.918 4.107 47.557", "In 2.007 2.008 48.979", "In 6.024 6.025 48.979", "Al 2.008 6.024 48.980", "Al 6.024 2.009 48.980", "P 4.106 1.918 50.401", "P 0.090 5.934 50.402", "P 3.926 6.117 50.402", "P -0.091 2.101 50.402", "In 0.000 0.001 51.822", "In 4.015 4.017 51.822", "Al 4.016 0.002 51.826", "Al -0.001 4.018 51.826", "P 2.096 -0.091 53.247", "P 6.112 3.926 53.247", "P 5.935 0.094 53.246", "P 1.919 4.109 53.246", "In 2.008 2.009 54.666", "In 6.023 6.026 54.666", "Al 2.007 6.025 54.671", "Al 6.024 2.010 54.672", "P 4.102 1.918 56.089", "P 0.085 5.933 56.088", "P 3.929 6.115 56.088", "P -0.087 2.098 56.088"], "doped": ["In -0.006 0.017 0.679", "In 4.010 4.033 0.679", "Ga 4.010 0.017 0.688", "Ga -0.006 4.033 0.688", "P 2.086 -0.073 2.108", "P 6.101 3.943 2.108", "P 5.934 0.102 2.108", "P 1.918 4.118 2.108", "In 2.001 2.022 3.531", "In 6.017 6.038 3.532", "Ga 2.001 6.038 3.534", "Ga 6.017 2.022 3.534", "P 4.093 1.934 4.958", "P 0.078 5.950 4.958", "P 3.923 6.122 4.958", "P -0.092 2.105 4.958", "In -0.008 0.011 6.382", "In 4.008 4.027 6.382", "Ga 4.008 0.011 6.383", "Ga -0.008 4.027 6.383", "P 2.085 -0.077 7.808", "P 6.101 3.939 7.807", "P 5.930 0.095 7.808", "P 1.914 4.110 7.808", "In 1.998 2.017 9.233", "In 6.015 6.032 9.232", "Ga 1.999 6.032 9.233", "Ga 6.015 2.016 9.233", "P 4.092 1.929 10.658", "P 0.075 5.944 10.658", "P 3.921 6.115 10.657", "P -0.096 2.100 10.658", "In -0.011 0.006 12.082", "In 4.007 4.022 12.084", "Ga 4.006 0.005 12.082", "Ga -0.011 4.022 12.084", "P 2.083 -0.082 13.505", "P 6.099 3.934 13.511", "P 5.927 0.089 13.508", "P 1.912 4.106 13.507", "In 1.997 2.010 14.930", "In 6.012 6.029 14.936", "Ga 1.997 6.028 14.931", "Ga 6.012 2.009 14.935", "P 4.087 1.921 16.359", "P 0.076 5.942 16.358", "P 3.916 6.113 16.359", "P -0.095 2.092 16.357", "In -0.006 0.001 17.787", "In 4.000 4.017 17.779", "Ga 3.999 0.001 17.788", "Ga -0.011 4.016 17.778", "P 2.080 -0.086 19.226", "P 6.097 3.930 19.197", "P 5.927 0.086 19.204", "P 1.908 4.100 19.207", "In 1.992 2.017 20.645", "In 6.011 6.020 20.622", "Ga 1.992 6.012 20.644", "Ga 6.010 2.011 20.623", "P 4.097 1.931 22.055", "P 0.059 5.924 22.062", "P 3.927 6.095 22.056", "P -0.112 2.101 22.060", "In -0.021 -0.003 23.465", "In 4.036 4.012 23.504", "Ga 4.005 -0.003 23.459", "Ga -0.040 4.010 23.507", "P 2.082 -0.085 24.863", "P 6.094 3.922 24.998", "P 5.920 0.080 24.890", "P 1.911 4.100 24.880", "In 2.005 2.005 26.286", "In 5.998 6.075 26.381", "Ga 2.005 6.026 26.280", "Ga 5.994 1.936 26.388", "P 4.030 1.833 27.786", "P 0.118 5.964 27.733", "P 3.864 6.155 27.756", "P -0.054 2.044 27.756", "In 0.191 -0.026 29.236", "In 4.002 4.003 29.067", "Al 3.727 -0.040 29.315", "Al 0.026 4.012 29.096", "N 2.157 -0.137 30.474", "P 6.114 3.943 30.470", "P 5.917 0.087 30.445", "P 1.930 4.130 30.496", "In 2.045 1.827 31.710", "In 6.048 6.052 31.883", "Al 2.060 6.320 31.630", "Al 6.040 1.997 31.842", "P 4.092 1.908 33.210", "P 0.191 6.022 33.162", "P 3.892 6.189 33.191", "P -0.028 2.078 33.189", "In 0.011 0.019 34.663", "In 3.971 4.056 34.574", "Al 4.022 0.022 34.663", "Al 0.070 4.061 34.558", "P 2.107 -0.059 36.088", "P 6.128 3.959 35.957", "P 5.943 0.118 36.072", "P 1.923 4.140 36.061", "In 2.017 2.047 37.493", "In 6.033 6.023 37.455", "Al 2.016 6.052 37.495", "Al 6.036 2.065 37.450", "P 4.127 1.963 38.899", "P 0.088 5.957 38.905", "P 3.944 6.137 38.905", "P -0.093 2.142 38.901", "In -0.005 0.034 40.321", "In 4.023 4.048 40.343", "Al 4.030 0.034 40.321", "Al 0.001 4.048 40.341", "P 2.102 -0.059 41.744", "P 6.119 3.956 41.772", "P 5.937 0.123 41.762", "P 1.921 4.136 41.764", "In 2.010 2.033 43.186", "In 6.026 6.058 43.193", "Al 2.010 6.059 43.185", "Al 6.026 2.037 43.195", "P 4.106 1.944 44.620", "P 0.094 5.965 44.619", "P 3.925 6.146 44.618", "P -0.086 2.125 44.620", "In 0.001 0.028 46.051", "In 4.014 4.045 46.046", "Al 4.015 0.028 46.050", "Al 0.002 4.045 46.047", "P 2.098 -0.064 47.480", "P 6.113 3.952 47.475", "P 5.933 0.116 47.478", "P 1.917 4.133 47.478", "In 2.006 2.035 48.907", "In 6.022 6.049 48.906", "Al 2.006 6.049 48.908", "Al 6.022 2.034 48.906", "P 4.104 1.941 50.336", "P 0.087 5.956 50.336", "P 3.924 6.138 50.337", "P -0.093 2.123 50.336", "In -0.004 0.023 51.763", "In 4.013 4.039 51.764", "Al 4.013 0.023 51.767", "Al -0.004 4.039 51.767", "P 2.093 -0.071 53.194", "P 6.109 3.945 53.195", "P 5.932 0.112 53.195", "P 1.916 4.128 53.195", "In 2.003 2.028 54.621", "In 6.019 6.044 54.622", "Al 2.003 6.044 54.626", "Al 6.019 2.028 54.627", "P 4.097 1.935 56.051", "P 0.081 5.951 56.051", "P 3.924 6.132 56.051", "P -0.091 2.115 56.051"]}, "run_times": ["r²SCAN relaxation in our DFT code, 7 runs (160 atoms): 151 to 229 s each on 16 vCPUs (AMD EPYC).", "search of the dopant's sites with the learned potential PET-MAD (160 atoms): 190 s on 16 vCPUs (AMD EPYC).", "r²SCAN single point in our DFT code, 15 runs (160 atoms): 44 to 336 s each on 16 vCPUs (AMD EPYC, Intel Xeon).", "HSE06 single point in our DFT code, 7 runs (160 atoms): 86 to 244 s each on 32 vCPUs (AMD EPYC).", "HSE06 single point in our DFT code (160 atoms): 191 s on 16 vCPUs (AMD EPYC).", "r²SCAN relaxation in our DFT code, 4 runs (320 atoms): 130 to 256 s each on 32 vCPUs (AMD EPYC).", "r²SCAN single point in our DFT code, 4 runs (320 atoms): 157 to 303 s each on 32 vCPUs (AMD EPYC).", "r²SCAN band edges of a bulk crystal in our DFT code, 4 runs (8 atoms): 6 to 13 s each on 16 vCPUs (AMD EPYC).", "HSE06 band edges of a bulk crystal in our DFT code, 2 runs (8 atoms): 25 to 29 s each on 16 vCPUs (AMD EPYC)."]}